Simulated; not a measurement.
{"formula": "La3YO6", "space_group": "R-3", "property": "surface energy and band edges", "of": {"face": "(1 0 -1 1)", "termination": "half a plane of Y, with O at 0.25 Å beneath it as cut"}, "method": {"name": "r²SCAN on a slab, with HSE06 for the band edges that are marked so", "program": "dft", "known_error": "In our tests on ten faces, ionisation energies were on average 0.4 eV off in HSE06 and 0.8 in r²SCAN, and up to 1.1 and 1.7 too low (MgO), and seven faces' affinities 0.3 and 0.4 eV off on average, and up to 0.9 and 1.2; the surface energy is untested."}, "notes": ["The band edges are the crystal's own, and leave out the face's states in the gap.", "The cut leaves half of one plane on each side, and a face that ends in a whole plane can have very different values.", "The cut breaks 12.1 La–O (2.37 to 2.46 Å) and 6.0 Y–O (2.27 Å) bonds per nm², for the two new faces together.", "The slab is bare and stoichiometric. A learned potential (PET-OMat) chose its cut and starting positions, from which r²SCAN relaxed it, with its middle held. A reconstruction may have been missed.", "The remaining notes are on the crystal's structure and ground state.", "The gap in r²SCAN is typically 20 to 30% too narrow, by our tests."], "caution": "Some of these results are doubtful; see the notes after them.", "values": {"surface_energy_J_per_m2": 1.6, "ionisation_energy_eV": 4.06, "electron_affinity_eV": -0.25, "ionisation_energy_hse06_eV": 4.67, "electron_affinity_hse06_eV": -0.71, "gap_at_face_eV": 1.41, "filled_surface_states_above_valence_top_eV": 0.91, "empty_surface_states_below_conduction_bottom_eV": 2.0, "tensile_surface_stress_averaged_over_directions_N_per_m": -0.1, "outer_atoms_move_out_from_slab_middle_A": {"Y": 0.03}}, "structure": {"cell": {"a": 10.145, "c": 11.787}, "sites": [["La", "18f", 0.0384, 0.2661, 0.2089], ["Y", "3a", 0, 0, 0], ["Y", "3b", 0, 0, 0.5], ["O", "18f", 0.0274, 0.1845, 0.8776], ["O", "18f", 0.0303, 0.2121, 0.4056]], "relaxed_in": "r²SCAN", "starting_structure": "a calculated one from the Alexandria database", "slab": {"atoms": 120, "thickness_A": 21.1, "surface_cell": {"a": 7.05, "b": 14.11, "gamma": 88.0}}}, "ground_state": {"method": "r²SCAN", "program": "dft", "energy_above_hull_meV_per_atom": 4, "magnetic_order": "none"}, "notes_on_the_results": {"notes": ["Relaxing forms new La–O bonds of 2.39 Å in place of severed ones.", "Another cut of this face, which the learned potential puts about as low or lower, wasn't calculated to the end or failed a check.", "The remaining notes are on the crystal's structure and ground state.", "Learned potentials relaxed some other structures of this formula and put them higher, and DFT didn't calculate them, so one may still be lower."]}, "run_times": {"this_property": ["The learned potential PET-OMat, first guess at the structure, which DFT may not use (20 atoms): 8 s on 4 vCPUs (AMD EPYC).", "The learned potential PET-OMat, screening and relaxations of candidate slabs, 3 runs (at most 128 atoms): from 70 s (1 face) to 5.0 min (14 faces) on 16 vCPUs (Intel Xeon), summing to 7.6 min.", "r²SCAN relaxation in a fixed cell (100 atoms, 3 k-points, cell with vacuum, 6 steps): 5 s on one H100 GPU.", "r²SCAN relaxation in a fixed cell, 5 runs (cell with vacuum): from 74 s (80 atoms, 6 k-points, 8 steps) to 6.2 min (180 atoms, 4 k-points, 8 steps) on 16 vCPUs (AMD EPYC), summing to 14 min.", "r²SCAN single point, 16 runs: from 8 s (40 atoms, 24 k-points) to 4.1 min (60 atoms, 64 k-points, cell with vacuum) on 16 vCPUs (AMD EPYC), summing to 21 min.", "r²SCAN single point, 2 runs (20 atoms): 19 s (36 k-points) and 21 s (33 k-points) on 4 vCPUs.", "r²SCAN single point with band energies, 3 runs (cell with vacuum): from 3.0 min (160 atoms, 3 k-points, bands at 11 k-points) to 6.0 min (180 atoms, 4 k-points, bands at 14 k-points) on 16 vCPUs (AMD EPYC), summing to 12 min.", "r²SCAN single point with band energies (20 atoms, 3×3×3 k-mesh, bands at 1 k-point): 7 s on 4 vCPUs (AMD EPYC).", "HSE06 single point with band energies (20 atoms, 3×3×3 k-mesh, bands at 1 k-point): 61 s on 16 vCPUs (AMD EPYC).", "HSE06 single point, 3 runs (2 k-points, cell with vacuum): from 42 min (80 atoms) to 1.8 h (120 atoms) on 32 vCPUs, summing to 3.9 h.", "Together these used 138 vCPU-hours and 5 s of an H100.", "These runs were for 5 cuts of its faces together."]}}